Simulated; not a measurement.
{"formula": "TlSrYCl6", "space_group": "P-31c", "property": "orbital make-up of the electronic states", "method": {"name": "r²SCAN+rVV10, with Löwdin's projections of the states", "program": "our DFT code", "known_error": "In our tests on 61 crystals, our DFT code and VASP agreed within 0.05 eV on a centre and 1 point on a share nine times in ten, but another choice of orbitals often changes a share by 10 to 60% of itself, and typically moves a centre by 0.1 eV, or by 0.3 for an early metal's d and 0.7 for a metal's p."}, "notes": ["Our DFT code projects the states on free atoms' orbitals, made orthogonal by Löwdin's method, and our own script averages over energy, so counts and shares are approximate.", "A shell's centre is the mean energy of the middle 80% of its filled states, over all its element's atoms, and its marks are the means around their 10% and 90% points. Its count includes its share of the bonds, so a formally empty shell has one too.", "Energies are from the valence-band top, and states are counted down to −17 eV. A shell may have gaps between its marks, so its centre is a mean and needn't be a level. Weight in a distant band can pull a mark far out, and the centre too.", "The shares of the highest filled and the lowest empty state are means over any states that are degenerate with them. Those within 0.3 eV can differ, since a flatter band nearby can outweigh that state.", "The rest of the states lies in shells that aren't named, such as most elements' outer s, or in no orbital, as between the atoms. Most metals' empty p shells aren't projected on, so their neighbours' counts and shares take in part of that weight.", "The empty d shell of Sr is projected on for the shares, and not for the counts.", "The d shells of Sr and Y are wide enough to take in part of the neighbours' states, so their weight in the filled states can be too high.", "These states are calculated without spin–orbit coupling, which would split Tl 6p.", "The remaining notes are on the crystal's structure and ground state.", "The gap of a halide in r²SCAN+rVV10 is typically 25 to 35% too narrow, by our tests.", "With spin–orbit coupling a gap in r²SCAN+rVV10 is usually too narrow, so it needn't be nearer the real one than the gap without."], "structure": {"cell": {"a": 7.312, "c": 12.615}, "sites": [["Tl", "2b", 0, 0, 0], ["Sr", "2c", "1/3", "2/3", 0.25], ["Y", "2d", "2/3", "1/3", 0.25], ["Cl", "12i", 0.025, 0.3823, 0.6307]], "relaxed_in": "r²SCAN+rVV10", "starting_structure": "a calculated one from the Alexandria database"}, "values": {"filled_shells": {"Tl 6s": {"electrons_per_atom": 2.0, "centre_eV": -2.74, "lower_mark_eV": -4.1, "upper_mark_eV": -0.4}, "Tl 6p": {"electrons_per_atom": 0.7, "centre_eV": null, "lower_mark_eV": null, "upper_mark_eV": -1.6}, "Y 4d": {"electrons_per_atom": 1.6, "centre_eV": null, "lower_mark_eV": null, "upper_mark_eV": -1.7}, "Cl 3p": {"electrons_per_atom": 5.6, "centre_eV": -1.87, "lower_mark_eV": -2.8, "upper_mark_eV": -1.1}}, "shares_within_0.3_eV_of_the_valence_band_top_percent": {"Cl 3p": 65, "Tl 6s": 32, "Y 4d": 1, "Sr 4d": 1, "the rest": 2}, "shares_within_0.3_eV_of_the_conduction_band_bottom_percent": {"Y 4d": 62, "Tl 6p": 22, "Cl 3p": 5, "Sr 4d": 4, "the rest": 6}, "shares_of_the_highest_filled_state_percent": {"Cl 3p": 67, "Tl 6s": 32, "the rest": 1}, "shares_of_the_lowest_empty_state_percent": {"Y 4d": 59, "Tl 6p": 29, "Sr 4d": 4, "Cl 3p": 2, "the rest": 5}}, "ground_state": {"method": "r²SCAN+rVV10", "program": "our DFT code", "energy_above_hull_meV_per_atom": 61, "magnetic_order": "none"}, "notes_on_the_results": {"notes": ["Part of Tl 6p lies far down, among the s bands, which pull its lower mark down to −14.0 eV, and can pull its centre too, which comes out at −4.81 eV, so neither is given as a value.", "Part of Y 4d lies far down, among the s bands, which pull its lower mark down to −14.0 eV, and can pull its centre too, which comes out at −3.88 eV, so neither is given as a value."]}, "run_times": {"this_property": ["Our DFT code, r²SCAN+rVV10 single point with density of states, 2 runs (18 atoms, 48 k-points, 405-point k-mesh for the density of states): 38 to 39 s each on 16 vCPUs (Intel Xeon).", "Of these, the runs added for the analysis of the shells (methods run: r²SCAN+rVV10) used 10 vCPU-minutes.", "Of these, the runs added for the analysis of the band edges (methods run: r²SCAN+rVV10) used 10 vCPU-minutes.", "A calculation may also rest on runs that weren't added for it."]}}